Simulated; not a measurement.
{"formula": "Pt4Zn3In", "space_group": "I4/mmm", "property": "orbital make-up of the electronic states", "method": {"name": "r²SCAN, with Löwdin's projections of the states", "program": "our DFT code", "known_error": "In our tests on 61 crystals, our DFT code and VASP agreed within 0.05 eV on a centre and 1 point on a share nine times in ten, but another choice of orbitals often changes a share by 10 to 60% of itself, and typically moves a centre by 0.1 eV, or by 0.3 for an early metal's d and 0.7 for a metal's p."}, "notes": ["Our DFT code projects the states on free atoms' orbitals, made orthogonal by Löwdin's method, and our own script averages over energy, so counts and shares are approximate.", "A shell's centre is the mean energy of the middle 80% of its filled states, over all its element's atoms, and its marks are the means around their 10% and 90% points. Its count includes its share of the bonds, so a formally empty shell has one too.", "In our tests against measurement (in arXiv:1505.05245 and arXiv:2007.11150), r²SCAN put the d states of Zn and Cd 1.6 to 3.2 eV too high.", "Energies are from the Fermi level, and states are counted down to −12 eV, or −17 for Zn 3d, In 5s and In 5p. A shell may have gaps between its marks, so its centre is a mean and needn't be a level. Weight in a distant band can pull a mark far out, and the centre too.", "Densities of states are of both spins, and are converged to about 5%, except beside narrow peaks and in dips. Those at the Fermi level are averaged over about 0.1 eV, so beside a steep edge they take in its tail.", "These states are calculated without spin–orbit coupling, which would split In 5p and Pt 5d."], "caution": "Some of these results are doubtful; see the notes after them.", "values": {"filled_shells": {"Pt 5d": {"electrons_per_atom": 9.2, "centre_eV": -3.58, "lower_mark_eV": -6.1, "upper_mark_eV": -1.9}, "Zn 3d": {"electrons_per_atom": 10.0, "centre_eV": -7.64, "lower_mark_eV": -8.0, "upper_mark_eV": -6.6}, "In 5s": {"electrons_per_atom": 1.2, "centre_eV": -7.12, "lower_mark_eV": -9.9, "upper_mark_eV": -1.8}, "In 5p": {"electrons_per_atom": 2.6, "centre_eV": -4.75, "lower_mark_eV": -8.4, "upper_mark_eV": -1.0}}, "states_at_the_fermi_level_per_eV_per_atom": 0.2, "mean_states_per_eV_per_atom_in_ranges_from_the_fermi_level": {"−1.5 to 0 eV": 0.26, "−0.3 to 0 eV": 0.19, "0 to 0.3 eV": 0.2, "0 to 1.5 eV": 0.3}, "shares_at_the_fermi_level_percent": {"Pt 5d": 35, "In 5p": 17, "In 5s": 4, "Zn 3d": 1, "the rest": 42}, "states_at_the_fermi_level_per_eV_per_atom_of_its_element": {"Pt 5d": 0.14, "Zn 3d": 0.008, "In 5s": 0.06, "In 5p": 0.27}}, "structure": {"cell": {"a": 4.08, "c": 14.409}, "sites": [["Pt", "8g", 0, 0.5, 0.131], ["Zn", "2a", 0, 0, 0], ["Zn", "4e", 0, 0, 0.2491], ["In", "2b", 0, 0, 0.5]], "relaxed_in": "r²SCAN", "starting_structure": "a calculated one from the Alexandria database"}, "ground_state": {"method": "r²SCAN", "program": "our DFT code", "energy_above_hull_meV_per_atom": 37, "magnetic_order": "none"}, "notes_on_the_results": {"notes": ["Within 1.5 eV of the Fermi level the density of states, per eV and atom and averaged over about 0.1 eV, is highest (0.46) at the lower end of that range. Within 1.5 eV of the Fermi level it is lowest (0.19) at −0.05 eV.", "The rest of the states lies in shells that aren't named, such as most elements' outer s, or in no orbital, as between the atoms. At the Fermi level it is so large that the named shells are a poor description. Most metals' empty p shells aren't projected on, so their neighbours' counts and shares take in part of that weight."]}, "run_times": {"this_property": ["Our DFT code, r²SCAN single point with density of states (8 atoms, 9×9×9 k-mesh, 17×17×17 k-mesh for the density of states): 21 s on 16 vCPUs (AMD EPYC)."]}}